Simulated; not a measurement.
{"fragment": "HfN", "formula": "HfN", "face": "HfN(100)", "about": "Part of a network of reactions for the thermal atomic layer deposition of HfN on itself. The slab was cut from the crystal at rev-vdW-DF2's lattice (a = 4.529 Å), and is 6.9 Å thick, with its lowest 50% of atoms held and Hf and N outermost. In rev-vdW-DF2 it had the lowest surface energy of 6 endings with the film's own formula, of 6 low-index faces that aren't polar, each in its smallest cell. In rev-vdW-DF2's tests of this slab with Cl, CO and an adatom, a finer k-mesh than the energies' moved an energy of adsorption by up to 0.02 eV (1.1%), a wider cell (where the site was the same) by 0.01 eV (0.6%), and more held layers by 0.07 eV (3.0%), where the percentages are of those energies' mean size. Its low work function can bring the program's warning of density in the vacuum, but 7.5 Å more vacuum moved the energies of NH₃, NH₂ and Br by at most 0.001 eV (0.1% of their binding). Vibrations are taken on a rigid slab, so by the reduced mass the stretch of a bond to one of its N, other than H's, can be a quarter or more too low.", "method": "Plane-wave PAW DFT. rev-vdW-DF2 made the structures and vibrations, from starts that learned potentials proposed, and r²SCAN+rVV10, optB88-vdW and RPBE are single points on those structures. optB88-vdW is close kin to rev-vdW-DF2, so their agreement shows little, and RPBE has no dispersion, so it binds large fragments too weakly. A star marks what is adsorbed. Each fragment is alone in its cell on a clean face, where a film that grows is crowded and rough. Energies are electronic, with no zero-point energy unless they say so. The slab is Hf40N40, with its lowest 40 atoms held, in a cell of 1.03 nm² by 22.5 Å, with a dipole correction. Its k-mesh is 2×2 shifted for structures and 3×3 for energies, which are extrapolated from a Gaussian smearing of 0.2 eV. Each energy had a search for lower electronic states. rev-vdW-DF2's also tested for a magnet, and the other methods have spin only where it found one. Free molecules and solids were relaxed in rev-vdW-DF2 too, in cells and meshes of their own, and each method has one cutoff for them and the slab. Atoms count as bonded within 1.22 times the sum of their covalent radii plus 0.1 Å, and hollows of different stacking aren't told apart. Wavenumbers are with the slab held still, so by the reduced mass the stretch of a bond to one of its atoms is too low, by up to about half where that atom is much the lighter.", "search": "The learned potential PET-MAD relaxed 40 starts, which were made by docking it at random sites. It then tried 16 changes to the lowest. Another learned potential relaxed 48 more starts. DFT relaxed 2 of the proposed structures.", "known_errors": ["Against 9 binding energies of H, O and small molecules on Ru, Rh and Ir, derived from measurements, the mean absolute error was 0.33 eV (29% of the mean size) in rev-vdW-DF2, 0.49 (43%) in r²SCAN+rVV10, 0.33 (29%) in optB88-vdW and 0.29 (25%) in RPBE. In rev-vdW-DF2, all of them were too strong. RPBE's error is mostly that of NH₃ and two alkanes, which it binds too weakly or not at all. In rev-vdW-DF2, 7 differences between them of over 0.2 eV (0.61 on average) were 25% off, and 100% had the right sign. So rev-vdW-DF2 missed our pass mark (0.2 eV and 25%, with differences under 50% off and 85% right in sign). Trends between faces are barely tested. No measured case had a halogen, a precursor or a large ligand, or was on Mo or a compound.", "In all 26 whole reactions that were checked against tabulated enthalpies (of metal halides, carbonyls and RuO₄), all four methods put the way from the gaseous precursor to the film too far uphill, by a mean 1.6 to 1.9 eV a molecule (47% to 57% of the mean size). Their spread doesn't show this error, and how it's shared among the steps is unknown.", "A random 75 early fragments were searched again, about three times as hard and from another seed. In rev-vdW-DF2 that found a state over 0.1 eV lower (3% of a mean formation energy) in 6 of them, by at most 0.8 eV. The larger ones among them had had about 50 to 65 starts on PET-MAD, where later ones have 112."], "formation_energy_eV": {"reaction": "Hf(solid) + NH3(g) → HfN* + 1.5 H2(g)", "rev-vdW-DF2": 0.42, "r²SCAN+rVV10": 0.37, "optB88-vdW": 0.16, "RPBE": 0.78, "range": "0.62 eV, 143% of their mean size (0.26 eV without RPBE)", "signs": "agree"}, "in_rev-vdW-DF2": {"bonded": "Hf to 4 Hf and 1 N; N to 1 Hf", "bonds_to_the_slab_Å": {"Hf1–N(s)": [2.12], "Hf1–Hf(s)": [2.98, 3.18, 3.19, 3.27], "N2–Hf(s)": [2.0]}, "own_bonds_Å": {"Hf1–N2": 1.87}, "bader_charge_e": -0.47, "bader_charges_e": {"Hf1": 0.94, "N2": -1.41}, "work_function_eV": {"clean": 2.87, "with_it": 3.37}, "d_band_centre_of_the_bonded_atoms_when_clean_eV": 1.44, "largest_move_of_a_slab_atom_Å": 0.33, "wavenumbers_cm-1": "58 99 154 174 587 759", "poses_and_their_eV_above_it_on_the_structures_mesh": [["Hf to 4 Hf and 1 N; N to 1 Hf", 0.0], ["Hf to 4 Hf and 1 N; N to 2 Hf", 0.48]], "structure_Å": "Hf1 0.00 0.00 2.12; N2 -0.83 -1.67 2.14; Hf(s) 1.09 2.15 -0.10; Hf(s) 2.13 -0.96 -0.06; Hf(s) -2.04 1.13 -0.06; Hf(s) -1.01 -2.03 0.18; N(s) 0.03 0.06 0.00"}, "run_times": ["a search for a fragment's poses with the learned potential PET-MAD (82 atoms): 117 s on 16 vCPUs (AMD EPYC).", "relaxations with a learned potential, and not DFT (82 atoms): 5 s on one shared H100.", "rev-vdW-DF2 relaxation of a slab, 3 runs (80 to 82 atoms): 41 to 481 s each on 16 vCPUs (AMD EPYC).", "rev-vdW-DF2 single point on a slab, with a search for lower electronic states, 3 runs (80 to 82 atoms): 29 to 572 s each on 16 vCPUs (AMD EPYC, Intel Xeon).", "r²SCAN+rVV10 single point on a slab, with a search for lower electronic states, 2 runs (80 to 82 atoms): 212 to 399 s each on 16 vCPUs (AMD EPYC, Intel Xeon).", "optB88-vdW single point on a slab, with a search for lower electronic states, 2 runs (80 to 82 atoms): 164 to 208 s each on 16 vCPUs (Intel Xeon).", "RPBE single point on a slab, with a search for lower electronic states, 2 runs (80 to 82 atoms): 51 to 61 s each on 16 vCPUs (AMD EPYC).", "rev-vdW-DF2 force constants of an adsorbate by finite differences in the DFT code (82 atoms): 236 s on 16 vCPUs (AMD EPYC)."]}